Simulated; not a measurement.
{"formula": "Mg3RuAg2In3", "space_group": "P-62m", "property": "electric field gradients and quadrupole couplings", "method": {"name": "r²SCAN", "program": "dft", "known_error": "In our tests on 74 crystals, 83 quadrupole couplings of various elements lay typically 10% from the measured ones, and within 25% four times in five, though small ones can be far off."}, "notes": ["The gradients are for atoms at rest. Vzz is the tensor's principal value of largest size. A coupling is the size of eQVzz/h, for the isotope's tabulated quadrupole moment Q (Stone, IAEA, INDC(NDS)-0833, 2021).", "Spin–orbit coupling is left out, which can move the gradients at and beside In. In our tests it moved some heavy elements' by next to nothing, and Bi's in Bi₂Se₃ by over half."], "caution": "Some of these results are doubtful; see the notes after them.", "structure": {"cell": {"a": 7.825, "c": 3.305}, "sites": [["Mg", "3f", 0.3753, 0, 0], ["Ru", "1a", 0, 0, 0], ["Ag", "2d", "1/3", "2/3", 0.5], ["In", "3g", 0.7223, 0, 0.5]], "relaxed_in": "r²SCAN", "starting_structure": "a calculated one from the Alexandria database"}, "values": {"sites": {"Mg": {"Vzz_1e21_V_per_m2": 0.57, "asymmetry": 0.96, "isotope": "25Mg", "quadrupole_coupling_size_MHz": 2.75, "highest_NQR_line_MHz": 0.734}, "Ru": {"Vzz_1e21_V_per_m2": 3.04, "asymmetry": 0.0, "isotope": "101Ru", "quadrupole_coupling_size_MHz": 33.9, "highest_NQR_line_MHz": 10.2}, "Ag": {"Vzz_1e21_V_per_m2": 5.12, "asymmetry": 0.0}, "In": {"Vzz_1e21_V_per_m2": -9.98, "asymmetry": 0.31, "Vzz_axis": "at right angles to c", "isotope": "115In", "quadrupole_coupling_size_MHz": 186, "highest_NQR_line_MHz": 30.8}}}, "ground_state": {"method": "r²SCAN", "program": "dft", "energy_above_hull_meV_per_atom": 53, "magnetic_order": "none"}, "notes_on_the_results": {"notes": ["By Löwdin's projections, In's p orbital along the axis of Vzz holds 1.00 electrons, and the two across it 0.89 each on average. These counts move charge from anions to cations, so they compare only between sites with like neighbours, and to about 0.03 electron. In our tests an imbalance of under 0.2 electron followed the gradient poorly.", "At Mg, Ru and Ag, a coarser mesh of k-points may change the gradient by up to a quarter, or by 0.04 × 10²¹ V/m² where it is small.", "Where the asymmetry is near 1, Vzz's sign and axis say little."]}, "run_times": {"this_property": ["r²SCAN single point with electric field gradients (9 atoms, 3,025 k-points): 21 s on 16 vCPUs (AMD EPYC).", "r²SCAN single point with electric field gradients (9 atoms, 1,216 k-points): 36 s on 4 vCPUs (AMD EPYC).", "r²SCAN single point (9 atoms, 735 k-points): 32 s on 4 vCPUs (AMD EPYC).", "Together these used 10 vCPU-minutes."]}}